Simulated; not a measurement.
{"formula": "Er3Si3O10F", "space_group": "P2_1/c", "property": "band gap under pressure", "method": {"name": "r²SCAN, from cells of slightly less and more volume with the shape and atoms relaxed, at 0 K", "program": "our DFT code", "known_error": "In our tests of r²SCAN on nine mostly stiff crystals without moments, the gap's dE/d ln V was on average 1.0 eV from the measured one and its dE/dP 7 meV per GPa, though a soft crystal's error per GPa can be many times that; none of those tests used our PAW files with 4f in the core."}, "notes": ["With 4f held in the core, the band edges are those of the other electrons, and the real crystal may have a 4f level between them.", "The remaining notes are on the crystal's structure and ground state.", "Er is calculated as trivalent, with its 4f electrons held in the core, so their moment and levels are left out. Its PAW file is pslibrary's, regenerated with an added f projector that was set by agreement with VASP.", "The gap in r²SCAN is usually too narrow, but the 4f levels that are left out, above all Pr's and Tb's, can really lie inside a wide gap, and make the real one narrower still."], "structure": {"cell": {"a": 7.269, "b": 11.048, "c": 11.818, "beta": 120.27}, "sites": [["Er", "4e", 0.0966, 0.2275, 0.1891], ["Er", "4e", 0.2444, 0.0317, 0.9816], ["Er", "4e", 0.3056, 0.0985, 0.504], ["Si", "4e", 0.2135, 0.5358, 0.208], ["Si", "4e", 0.2152, 0.5873, 0.741], ["Si", "4e", 0.3773, 0.7438, 0.1092], ["O", "4e", 0.0043, 0.6041, 0.1914], ["O", "4e", 0.0151, 0.1444, 0.8034], ["O", "4e", 0.1499, 0.0244, 0.1369], ["O", "4e", 0.154, 0.0918, 0.6287], ["O", "4e", 0.2128, 0.6801, 0.4813], ["O", "4e", 0.3028, 0.6062, 0.1209], ["O", "4e", 0.3508, 0.5507, 0.8932], ["O", "4e", 0.3865, 0.6795, 0.7316], ["O", "4e", 0.395, 0.2259, 0.3809], ["O", "4e", 0.3974, 0.5206, 0.3621], ["F", "4e", 0.2571, 0.2142, 0.0604]], "relaxed_in": "r²SCAN", "starting_structure": "a measured one from the Crystallography Open Database"}, "values": {"gap_slope_with_pressure_meV_per_GPa": 36.2, "gap_slope_with_log_volume_eV": -5.02, "least_direct_gap_slope_with_log_volume_eV": -5.01, "hydrostatic_bulk_modulus_GPa": 139}, "ground_state": {"method": "r²SCAN", "program": "our DFT code", "energy_above_hull_meV_per_atom": 0, "band_gap_eV": 5.94, "magnetic_order_without_4f_moments": "none"}, "notes_on_the_results": {"notes": ["With 2% less and more volume (steps of 0.02 in ln V), and the shape and atoms relaxed, the pressure changes by +2.89 and −2.66 GPa, which is a bulk modulus of 139 GPa. Each 1% of volume changes a by 0.28%, b by 0.40% and c by 0.29%, and the angles too.", "The r²SCAN gap changes by +98 meV when squeezed and by −103 meV when stretched, so dE/d ln V is −5.02 eV and dE/dP is 36.2 meV per GPa.", "The least direct gap changes by +98 meV when squeezed and by −102 meV when stretched, so its dE/d ln V is −5.01 eV and its dE/dP is 36.1 meV per GPa."]}, "run_times": {"this_property": ["Our DFT code, r²SCAN relaxation in a fixed cell, 9 runs (68 atoms, 48 k-points): from 28 s (3 steps) to 2.9 min (5 steps) on 16 vCPUs, summing to 14 min.", "Our DFT code, r²SCAN single point with band energies, 3 runs (68 atoms, bands at 23 k-points): from 28 s (16 k-points) to 44 s (12 k-points) on 16 vCPUs (Intel Xeon), summing to 1.8 min.", "Together these used 4.2 vCPU-hours."]}}